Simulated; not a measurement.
{"material": "amorphous Be₀.₉P₀.₁O₁.₁₅ on 4H-SiC", "family": "amorphous insulators on GaN and silicon carbide", "design": {"channel": "4H-SiC", "host": "Be", "guest": "P", "share": 0.1, "nitrogen": 0}, "what": "one periodic stack of amorphous Be₀.₉P₀.₁O₁.₁₅ and 4H-SiC(0001), with two interfaces", "formula": "Be56C120H24O83P6Si120", "method": "Quenched from the melt with the learned potential PET-MAD, and partly relaxed in r²SCAN with the channel's inner planes held. The barriers use this stack's line-up, HSE06 edges for the channel, and dielectric-dependent PBE0 edges for the vibrating glass. The channel is two mirrored halves, whose backs are capped with hydrogen and face each other across a gap.", "check_against_measurements": {"summary": "Barriers for holes were compared with 18 photoemission values from three groups, mostly of simple oxides on GaN. A change of insulator within one group's values was 0.63 eV off, against 1.03 eV for predicting no change, but among the metal oxides alone it was hardly better than predicting no change. Barriers for electrons failed the same check (1.6 eV off, no better than no change), and oxynitrides, the interface's own dipole and the other properties are unchecked.", "properties": {"barrier for holes": {"bar": "missed, with an error in a change of 0.63 eV, where 0.5 was allowed and predicting no change gives 1.03", "least_change_taken_as_resolved": "0.65 eV"}}, "failed": {"barrier for electrons": "an error in a change of 1.63 eV, against a bar of 0.50 and 1.60 for predicting no change"}}, "known_limit": "Against 12 measured cases on GaN and SiC, ten of this method's conduction edges were within about 0.8 eV, as often high as low. MgO's was about 3 eV too low, and that of an oxide of Al and Ti 1.5 eV too high. So a change in the barrier for electrons between insulators was no better than predicting none.", "caveats": ["By our own rule, a cell is partly crystallised if its cations' strongest Bragg peak is over half a perfect crystal's. Glassy ones have 0.15 to 0.4 of it, and some lie between.", "The hybrid's gaps of these glasses can miss those of real films by about 2 eV either way. Silica's is 9.9 eV against a measured 8.9 (Afanas'ev and Stesmans, 2000), and MgO's barriers on GaN are 2.3 eV for holes and 0.1 for electrons, against a measured 1.2 and 2.8 (Supardan and colleagues, 2019)."], "quench_ps": 14.7, "partly_crystallised": false, "strongest_bragg_peak_of_the_cations": 0.204, "barriers_ev": {"electrons": 1.68, "holes": 3.824}, "r2scan_gap_at_one_k_point_ev": 2.834, "largest_force_left_ev_angstrom": 0.42, "structure_from_learned_potential": {"lattice_angstrom": [[9.228, 5.328, 0.0], [-9.228, 5.328, 0.0], [0.0, 0.0, 44.68]], "sites_fractional": [["Si", 0.9928, 0.497, 0.6138], ["Si", 0.1639, 0.8407, 0.6123], ["Si", 0.9957, 0.9995, 0.6124], ["Si", 0.1664, 0.3393, 0.615], ["Si", 0.3267, 0.6643, 0.6145], ["Si", 0.337, 0.168, 0.6132], ["Si", 0.4982, 0.5072, 0.6124], ["Si", 0.6656, 0.834, 0.6112], ["Si", 0.4932, 0.9973, 0.6142], ["Si", 0.6643, 0.3356, 0.6145], ["Si", 0.8262, 0.6666, 0.6133], ["Si", 0.8302, 0.1646, 0.6134], ["C", 0.1615, 0.6681, 0.6007], ["C", 0.3317, 0.0016, 0.5977], ["C", 0.1669, 0.1693, 0.6014], ["C", 0.3301, 0.5012, 0.5986], ["C", 0.4954, 0.8314, 0.6001], ["C", 0.5001, 0.338, 0.5999], ["C", 0.6641, 0.6674, 0.5975], ["C", 0.832, 0.0017, 0.5979], ["C", 0.6635, 0.1674, 0.6007], ["C", 0.8297, 0.5, 0.6], ["C", 0.9947, 0.8324, 0.5988], ["C", 0.9977, 0.3328, 0.5998], ["Si", 0.1659, 0.6668, 0.5576], ["Si", 0.3332, 0.0003, 0.5565], ["Si", 0.1669, 0.1675, 0.5578], ["Si", 0.3327, 0.5002, 0.5569], ["Si", 0.4986, 0.8326, 0.5574], ["Si", 0.5002, 0.3341, 0.5572], ["Si", 0.6662, 0.6666, 0.5563], ["Si", 0.8333, 0.0005, 0.5564], ["Si", 0.666, 0.1668, 0.5577], ["Si", 0.8326, 0.4998, 0.5573], ["Si", 0.9989, 0.8329, 0.5568], ["Si", 0.9998, 0.3331, 0.5574], ["C", 0.1667, 0.5, 0.543], ["C", 0.3333, 0.8333, 0.543], ["C", 0.1667, 1.0, 0.543], ["C", 0.3333, 0.3333, 0.543], ["C", 0.5, 0.6667, 0.543], ["C", 0.5, 0.1667, 0.543], ["C", 0.6667, 0.5, 0.543], ["C", 0.8333, 0.8333, 0.543], ["C", 0.6667, 1.0, 0.543], ["C", 0.8333, 0.3333, 0.543], ["C", 0.0, 0.6667, 0.543], ["C", 0.0, 0.1667, 0.543], ["Si", 0.1667, 0.5, 0.5006], ["Si", 0.3333, 0.8333, 0.5006], ["Si", 0.1667, 1.0, 0.5006], ["Si", 0.3333, 0.3333, 0.5006], ["Si", 0.5, 0.6667, 0.5006], ["Si", 0.5, 0.1667, 0.5006], ["Si", 0.6667, 0.5, 0.5006], ["Si", 0.8333, 0.8333, 0.5006], ["Si", 0.6667, 1.0, 0.5006], ["Si", 0.8333, 0.3333, 0.5006], ["Si", 0.0, 0.6667, 0.5006], ["Si", 0.0, 0.1667, 0.5006], ["C", 0.1667, 0.6667, 0.4865], ["C", 0.3333, 0.0, 0.4865], ["C", 0.1667, 0.1667, 0.4865], ["C", 0.3333, 0.5, 0.4865], ["C", 0.5, 0.8333, 0.4865], ["C", 0.5, 0.3333, 0.4865], ["C", 0.6667, 0.6667, 0.4865], ["C", 0.8333, 0.0, 0.4865], ["C", 0.6667, 0.1667, 0.4865], ["C", 0.8333, 0.5, 0.4865], ["C", 0.0, 0.8333, 0.4865], ["C", 0.0, 0.3333, 0.4865], ["Si", 0.1667, 0.6667, 0.4443], ["Si", 0.3333, 0.0, 0.4443], ["Si", 0.1667, 0.1667, 0.4443], ["Si", 0.3333, 0.5, 0.4443], ["Si", 0.5, 0.8333, 0.4443], ["Si", 0.5, 0.3333, 0.4443], ["Si", 0.6667, 0.6667, 0.4443], ["Si", 0.8333, 0.0, 0.4443], ["Si", 0.6667, 0.1667, 0.4443], ["Si", 0.8333, 0.5, 0.4443], ["Si", 0.0, 0.8333, 0.4443], ["Si", 0.0, 0.3333, 0.4443], ["C", 1.0, 0.5, 0.4303], ["C", 0.1667, 0.8333, 0.4303], ["C", 0.0, 0.0, 0.4303], ["C", 0.1667, 0.3333, 0.4303], ["C", 0.3333, 0.6667, 0.4303], ["C", 0.3333, 0.1667, 0.4303], ["C", 0.5, 0.5, 0.4303], ["C", 0.6667, 0.8333, 0.4303], ["C", 0.5, 1.0, 0.4303], ["C", 0.6667, 0.3333, 0.4303], ["C", 0.8333, 0.6667, 0.4303], ["C", 0.8333, 0.1667, 0.4303], ["Si", 1.0, 0.5, 0.3879], ["Si", 0.1667, 0.8333, 0.3879], ["Si", 0.0, 0.0, 0.3879], ["Si", 0.1667, 0.3333, 0.3879], ["Si", 0.3333, 0.6667, 0.3879], ["Si", 0.3333, 0.1667, 0.3879], ["Si", 0.5, 0.5, 0.3879], ["Si", 0.6667, 0.8333, 0.3879], ["Si", 0.5, 1.0, 0.3879], ["Si", 0.6667, 0.3333, 0.3879], ["Si", 0.8333, 0.6667, 0.3879], ["Si", 0.8333, 0.1667, 0.3879], ["C", 0.1667, 0.6667, 0.3738], ["C", 0.3333, 0.0, 0.3738], ["C", 0.1667, 0.1667, 0.3738], ["C", 0.3333, 0.5, 0.3738], ["C", 0.5, 0.8333, 0.3738], ["C", 0.5, 0.3333, 0.3738], ["C", 0.6667, 0.6667, 0.3738], ["C", 0.8333, 0.0, 0.3738], ["C", 0.6667, 0.1667, 0.3738], ["C", 0.8333, 0.5, 0.3738], ["C", 0.0, 0.8333, 0.3738], ["C", 0.0, 0.3333, 0.3738], ["H", 0.1667, 0.6667, 0.3499], ["H", 0.3333, 0.0, 0.3499], ["H", 0.1667, 0.1667, 0.3499], ["H", 0.3333, 0.5, 0.3499], ["H", 0.5, 0.8333, 0.3499], ["H", 0.5, 0.3333, 0.3499], ["H", 0.6667, 0.6667, 0.3499], ["H", 0.8333, 0.0, 0.3499], ["H", 0.6667, 0.1667, 0.3499], ["H", 0.8333, 0.5, 0.3499], ["H", 0.0, 0.8333, 0.3499], ["H", 0.0, 0.3333, 0.3499], ["Si", 0.0023, 0.5036, 0.9988], ["Si", 0.1734, 0.8444, 0.9979], ["Si", 0.994, 0.0013, 0.9985], ["Si", 0.1738, 0.3435, 0.997], ["Si", 0.3344, 0.6684, 0.0008], ["Si", 0.3414, 0.169, 0.0001], ["Si", 0.5038, 0.4981, 0.0018], ["Si", 0.6604, 0.826, 0.9992], ["Si", 0.5004, 0.9984, 0.0018], ["Si", 0.6674, 0.3334, 0.0029], ["Si", 0.8342, 0.6637, 0.0], ["Si", 0.8312, 0.1687, 0.9978], ["C", 0.1679, 0.6721, 0.0126], ["C", 0.3352, 0.0022, 0.0151], ["C", 0.1681, 0.169, 0.0107], ["C", 0.3374, 0.5031, 0.0145], ["C", 0.5005, 0.8326, 0.0151], ["C", 0.5007, 0.3332, 0.0161], ["C", 0.6697, 0.667, 0.0144], ["C", 0.8283, 0.9988, 0.0128], ["C", 0.6666, 0.1662, 0.0146], ["C", 0.8362, 0.5003, 0.0153], ["C", 0.0015, 0.8364, 0.012], ["C", 0.0026, 0.3353, 0.0123], ["Si", 0.1666, 0.6678, 0.0557], ["Si", 0.3333, 0.0001, 0.0567], ["Si", 0.1666, 0.1672, 0.055], ["Si", 0.3336, 0.5003, 0.0564], ["Si", 0.5003, 0.833, 0.0567], ["Si", 0.4998, 0.3331, 0.0573], ["Si", 0.6673, 0.6671, 0.0564], ["Si", 0.8321, 0.9998, 0.0556], ["Si", 0.667, 0.1665, 0.0566], ["Si", 0.8342, 0.5002, 0.0568], ["Si", 0.0005, 0.8341, 0.0555], ["Si", 0.0005, 0.3337, 0.0552], ["C", 0.1667, 0.5, 0.0703], ["C", 0.3333, 0.8333, 0.0703], ["C", 0.1667, 1.0, 0.0703], ["C", 0.3333, 0.3333, 0.0703], ["C", 0.5, 0.6667, 0.0703], ["C", 0.5, 0.1667, 0.0703], ["C", 0.6667, 0.5, 0.0703], ["C", 0.8333, 0.8333, 0.0703], ["C", 0.6667, 1.0, 0.0703], ["C", 0.8333, 0.3333, 0.0703], ["C", 0.0, 0.6667, 0.0703], ["C", 0.0, 0.1667, 0.0703], ["Si", 0.1667, 0.5, 0.1127], ["Si", 0.3333, 0.8333, 0.1127], ["Si", 0.1667, 1.0, 0.1127], ["Si", 0.3333, 0.3333, 0.1127], ["Si", 0.5, 0.6667, 0.1127], ["Si", 0.5, 0.1667, 0.1127], ["Si", 0.6667, 0.5, 0.1127], ["Si", 0.8333, 0.8333, 0.1127], ["Si", 0.6667, 1.0, 0.1127], ["Si", 0.8333, 0.3333, 0.1127], ["Si", 0.0, 0.6667, 0.1127], ["Si", 0.0, 0.1667, 0.1127], ["C", 0.1667, 0.6667, 0.1268], ["C", 0.3333, 0.0, 0.1268], ["C", 0.1667, 0.1667, 0.1268], ["C", 0.3333, 0.5, 0.1268], ["C", 0.5, 0.8333, 0.1268], ["C", 0.5, 0.3333, 0.1268], ["C", 0.6667, 0.6667, 0.1268], ["C", 0.8333, 0.0, 0.1268], ["C", 0.6667, 0.1667, 0.1268], ["C", 0.8333, 0.5, 0.1268], ["C", 0.0, 0.8333, 0.1268], ["C", 0.0, 0.3333, 0.1268], ["Si", 0.1667, 0.6667, 0.1691], ["Si", 0.3333, 0.0, 0.1691], ["Si", 0.1667, 0.1667, 0.1691], ["Si", 0.3333, 0.5, 0.1691], ["Si", 0.5, 0.8333, 0.1691], ["Si", 0.5, 0.3333, 0.1691], ["Si", 0.6667, 0.6667, 0.1691], ["Si", 0.8333, 0.0, 0.1691], ["Si", 0.6667, 0.1667, 0.1691], ["Si", 0.8333, 0.5, 0.1691], ["Si", 0.0, 0.8333, 0.1691], ["Si", 0.0, 0.3333, 0.1691], ["C", 1.0, 0.5, 0.183], ["C", 0.1667, 0.8333, 0.183], ["C", 0.0, 0.0, 0.183], ["C", 0.1667, 0.3333, 0.183], ["C", 0.3333, 0.6667, 0.183], ["C", 0.3333, 0.1667, 0.183], ["C", 0.5, 0.5, 0.183], ["C", 0.6667, 0.8333, 0.183], ["C", 0.5, 1.0, 0.183], ["C", 0.6667, 0.3333, 0.183], ["C", 0.8333, 0.6667, 0.183], ["C", 0.8333, 0.1667, 0.183], ["Si", 1.0, 0.5, 0.2254], ["Si", 0.1667, 0.8333, 0.2254], ["Si", 0.0, 0.0, 0.2254], ["Si", 0.1667, 0.3333, 0.2254], ["Si", 0.3333, 0.6667, 0.2254], ["Si", 0.3333, 0.1667, 0.2254], ["Si", 0.5, 0.5, 0.2254], ["Si", 0.6667, 0.8333, 0.2254], ["Si", 0.5, 1.0, 0.2254], ["Si", 0.6667, 0.3333, 0.2254], ["Si", 0.8333, 0.6667, 0.2254], ["Si", 0.8333, 0.1667, 0.2254], ["C", 0.1667, 0.6667, 0.2395], ["C", 0.3333, 0.0, 0.2395], ["C", 0.1667, 0.1667, 0.2395], ["C", 0.3333, 0.5, 0.2395], ["C", 0.5, 0.8333, 0.2395], ["C", 0.5, 0.3333, 0.2395], ["C", 0.6667, 0.6667, 0.2395], ["C", 0.8333, 0.0, 0.2395], ["C", 0.6667, 0.1667, 0.2395], ["C", 0.8333, 0.5, 0.2395], ["C", 0.0, 0.8333, 0.2395], ["C", 0.0, 0.3333, 0.2395], ["H", 0.1667, 0.6667, 0.2635], ["H", 0.3333, 0.0, 0.2635], ["H", 0.1667, 0.1667, 0.2635], ["H", 0.3333, 0.5, 0.2635], ["H", 0.5, 0.8333, 0.2635], ["H", 0.5, 0.3333, 0.2635], ["H", 0.6667, 0.6667, 0.2635], ["H", 0.8333, 0.0, 0.2635], ["H", 0.6667, 0.1667, 0.2635], ["H", 0.8333, 0.5, 0.2635], ["H", 0.0, 0.8333, 0.2635], ["H", 0.0, 0.3333, 0.2635], ["O", 0.8569, 0.8764, 0.8358], ["O", 0.1312, 0.5974, 0.7865], ["O", 0.7045, 0.709, 0.6958], ["O", 0.2034, 0.8906, 0.9617], ["O", 0.2462, 0.8809, 0.7759], ["Be", 0.3065, 0.5259, 0.9468], ["P", 0.2652, 0.5502, 0.719], ["P", 0.7491, 0.4642, 0.8406], ["O", 0.3043, 0.1893, 0.8753], ["O", 0.7514, 0.1609, 0.7469], ["O", 0.8285, 0.4879, 0.9208], ["Be", 0.5761, 0.6315, 0.9454], ["Be", 0.6956, 0.0081, 0.7599], ["O", 0.6692, 0.3471, 0.9662], ["O", 0.9342, 0.4242, 0.7422], ["Be", 0.6601, 0.682, 0.6625], ["O", 0.6439, 0.9043, 0.8248], ["Be", 0.9141, 0.7673, 0.8338], ["Be", 0.3929, 0.1791, 0.9017], ["Be", 0.8413, 0.6455, 0.9275], ["O", 0.0122, 0.7313, 0.9194], ["O", 0.1182, 0.5457, 0.9039], ["O", 0.9811, 0.4769, 0.6507], ["O", 0.9853, 0.8242, 0.6943], ["O", 0.4598, 0.2588, 0.7014], ["Be", 0.477, 0.9717, 0.9003], ["Be", 0.115, 0.8778, 0.9321], ["Be", 0.5677, 0.6626, 0.7957], ["Be", 0.9746, 0.1693, 0.7837], ["Be", 0.7015, 0.3489, 0.9075], ["O", 0.3499, 0.5046, 0.699], ["O", 0.3651, 0.1656, 0.6495], ["Be", 0.8223, 0.4211, 0.6733], ["Be", 0.8385, 0.6774, 0.6871], ["O", 0.4853, 0.8495, 0.9169], ["O", 0.1907, 0.3958, 0.8719], ["Be", 0.0446, 0.4375, 0.7702], ["O", 0.1197, 0.0226, 0.9209], ["O", 0.619, 0.789, 0.9628], ["P", 0.3465, 0.1154, 0.716], ["Be", 0.8716, 0.3032, 0.8183], ["Be", 0.5309, 0.4834, 0.9048], ["O", 0.3015, 0.6328, 0.6509], ["O", 0.0492, 0.7655, 0.8196], ["O", 0.4445, 0.6885, 0.7823], ["O", 0.4338, 0.5761, 0.9221], ["O", 0.7244, 0.7542, 0.7863], ["O", 0.4695, 0.4663, 0.8719], ["Be", 0.0023, 0.8149, 0.7275], ["O", 0.6851, 0.8343, 0.6475], ["Be", 0.2561, 0.3246, 0.7569], ["O", 0.3502, 0.6666, 0.8724], ["Be", 0.8026, 0.8652, 0.7606], ["Be", 0.1372, 0.7279, 0.7655], ["Be", 0.0449, 0.897, 0.6656], ["O", 0.4275, 0.1141, 0.7459], ["O", 0.5008, 0.5344, 0.6492], ["Be", 0.283, 0.218, 0.7969], ["O", 0.5169, 0.4844, 0.9652], ["O", 0.8281, 0.1389, 0.6497], ["Be", 0.71, 0.8398, 0.8489], ["O", 0.3964, 0.0444, 0.9143], ["Be", 0.1824, 0.9057, 0.8055], ["Be", 0.3311, 0.9872, 0.6624], ["Be", 0.3743, 0.0254, 0.9498], ["O", 0.168, 0.879, 0.6484], ["O", 0.5267, 0.9455, 0.7725], ["Be", 0.4014, 0.9777, 0.7656], ["Be", 0.8439, 0.1878, 0.9293], ["Be", 0.7922, 0.1379, 0.684], ["O", 0.8273, 0.6377, 0.9641], ["P", 0.9811, 0.026, 0.9274], ["O", 0.9586, 0.9902, 0.962], ["O", 0.4668, 0.9871, 0.6497], ["O", 0.2028, 0.3812, 0.9617], ["Be", 0.5054, 0.2695, 0.6677], ["Be", 0.7633, 0.2458, 0.8726], ["Be", 0.3037, 0.3378, 0.8667], ["Be", 0.8273, 0.9799, 0.6611], ["O", 0.8153, 0.1697, 0.9624], ["O", 0.3126, 0.9844, 0.6977], ["Be", 0.3982, 0.8149, 0.853], ["Be", 0.4852, 0.4368, 0.833], ["O", 0.6821, 0.6273, 0.9177], ["Be", 0.0083, 0.5808, 0.9227], ["Be", 0.7854, 0.898, 0.8062], ["P", 0.7783, 0.3008, 0.7336], ["Be", 0.4943, 0.7806, 0.7517], ["O", 0.6187, 0.7578, 0.8765], ["O", 0.8564, 0.9012, 0.9105], ["O", 0.2464, 0.066, 0.8136], ["O", 0.1813, 0.3742, 0.6515], ["Be", 0.4615, 0.7127, 0.9019], ["Be", 0.088, 0.0586, 0.7493], ["Be", 0.9858, 0.5691, 0.7181], ["Be", 0.2881, 0.1586, 0.8421], ["O", 0.8088, 0.62, 0.85], ["Be", 0.8221, 0.4777, 0.9559], ["O", 0.5066, 0.969, 0.8649], ["Be", 0.5211, 0.3333, 0.9521], ["O", 0.1328, 0.5365, 0.7009], ["O", 0.3552, 0.7052, 0.7306], ["Be", 0.1352, 0.5063, 0.6643], ["O", 0.7738, 0.184, 0.8419], ["O", 0.8344, 0.0204, 0.7809], ["O", 0.802, 0.6639, 0.6493], ["O", 0.1246, 0.185, 0.7731], ["O", 0.6635, 0.343, 0.6524], ["O", 0.862, 0.5431, 0.6959], ["O", 0.2108, 0.1216, 0.7249], ["O", 0.3417, 0.6735, 0.9638], ["Be", 0.484, 0.832, 0.9513], ["Be", 0.7263, 0.7681, 0.9011], ["Be", 0.5063, 0.6151, 0.859], ["O", 0.9735, 0.1603, 0.9196], ["O", 0.4824, 0.9746, 0.9654], ["O", 0.9717, 0.3069, 0.7931], ["P", 0.1812, 0.5325, 0.8743], ["O", 0.5302, 0.3339, 0.9154], ["O", 0.9841, 0.5097, 0.9624], ["O", 0.1102, 0.5585, 0.8473], ["O", 0.2036, 0.4385, 0.7465], ["O", 0.7484, 0.2186, 0.9059], ["Be", 0.0463, 0.6112, 0.8205], ["O", 0.0453, 0.7039, 0.7386], ["Be", 0.5041, 0.8496, 0.8022], ["O", 0.608, 0.4, 0.8234], ["Be", 0.2961, 0.6659, 0.7973], ["O", 0.9596, 0.9072, 0.7481], ["Be", 0.6411, 0.0286, 0.8439], ["O", 0.6729, 0.3487, 0.7443], ["O", 0.6615, 0.8597, 0.7407], ["Be", 0.5112, 0.2904, 0.754], ["O", 0.7832, 0.2743, 0.6982], ["O", 0.3865, 0.1776, 0.9642], ["O", 0.7252, 0.3702, 0.8689], ["O", 0.3941, 0.3214, 0.7683], ["Be", 0.3488, 0.5094, 0.6635], ["O", 0.9782, 0.9841, 0.6493], ["O", 0.8678, 0.4545, 0.8208], ["O", 0.5225, 0.5967, 0.8262], ["O", 0.3578, 0.7888, 0.8204], ["O", 0.3215, 0.3105, 0.8277], ["Be", 0.7186, 0.8507, 0.7086], ["O", 0.7965, 0.0036, 0.6941]]}, "structure_after_r2scan": {"lattice_angstrom": [[9.228, 5.328, 0.0], [-9.228, 5.328, 0.0], [0.0, 0.0, 44.68]], "sites_fractional": [["Si", 0.9953, 0.4972, 0.6136], ["Si", 0.1674, 0.8421, 0.6129], ["Si", 0.998, 0.9998, 0.6123], ["Si", 0.1676, 0.3382, 0.6143], ["Si", 0.3291, 0.664, 0.6146], ["Si", 0.3392, 0.1692, 0.6136], ["Si", 0.5009, 0.507, 0.6119], ["Si", 0.6672, 0.834, 0.6114], ["Si", 0.4948, 0.998, 0.6151], ["Si", 0.6676, 0.336, 0.6142], ["Si", 0.8289, 0.6666, 0.6131], ["Si", 0.8323, 0.1649, 0.6131], ["C", 0.164, 0.6691, 0.6011], ["C", 0.3342, 0.0027, 0.5982], ["C", 0.1687, 0.169, 0.6014], ["C", 0.3322, 0.5011, 0.5984], ["C", 0.4973, 0.8323, 0.6006], ["C", 0.5022, 0.338, 0.5999], ["C", 0.6666, 0.6682, 0.5976], ["C", 0.8335, 0.0016, 0.598], ["C", 0.6649, 0.1669, 0.6009], ["C", 0.8323, 0.5007, 0.5998], ["C", 0.9975, 0.8329, 0.5991], ["C", 0.999, 0.3329, 0.5996], ["Si", 0.1663, 0.6672, 0.5577], ["Si", 0.3336, 0.0004, 0.5568], ["Si", 0.1673, 0.1673, 0.5576], ["Si", 0.3331, 0.5003, 0.5568], ["Si", 0.4989, 0.8328, 0.5576], ["Si", 0.5005, 0.334, 0.5572], ["Si", 0.6666, 0.6668, 0.5562], ["Si", 0.8335, 0.0003, 0.5564], ["Si", 0.666, 0.1665, 0.5577], ["Si", 0.833, 0.4999, 0.5572], ["Si", 0.9993, 0.8328, 0.5569], ["Si", 0.9999, 0.333, 0.5572], ["C", 0.1667, 0.5, 0.543], ["C", 0.3333, 0.8333, 0.543], ["C", 0.1667, 1.0, 0.543], ["C", 0.3333, 0.3333, 0.543], ["C", 0.5, 0.6667, 0.543], ["C", 0.5, 0.1667, 0.543], ["C", 0.6667, 0.5, 0.543], ["C", 0.8333, 0.8333, 0.543], ["C", 0.6667, 1.0, 0.543], ["C", 0.8333, 0.3333, 0.543], ["C", 0.0, 0.6667, 0.543], ["C", 0.0, 0.1667, 0.543], ["Si", 0.1667, 0.5, 0.5006], ["Si", 0.3333, 0.8333, 0.5006], ["Si", 0.1667, 1.0, 0.5006], ["Si", 0.3333, 0.3333, 0.5006], ["Si", 0.5, 0.6667, 0.5006], ["Si", 0.5, 0.1667, 0.5006], ["Si", 0.6667, 0.5, 0.5006], ["Si", 0.8333, 0.8333, 0.5006], ["Si", 0.6667, 1.0, 0.5006], ["Si", 0.8333, 0.3333, 0.5006], ["Si", 0.0, 0.6667, 0.5006], ["Si", 0.0, 0.1667, 0.5006], ["C", 0.1667, 0.6667, 0.4865], ["C", 0.3333, 0.0, 0.4865], ["C", 0.1667, 0.1667, 0.4865], ["C", 0.3333, 0.5, 0.4865], ["C", 0.5, 0.8333, 0.4865], ["C", 0.5, 0.3333, 0.4865], ["C", 0.6667, 0.6667, 0.4865], ["C", 0.8333, 0.0, 0.4865], ["C", 0.6667, 0.1667, 0.4865], ["C", 0.8333, 0.5, 0.4865], ["C", 0.0, 0.8333, 0.4865], ["C", 0.0, 0.3333, 0.4865], ["Si", 0.1667, 0.6667, 0.4443], ["Si", 0.3333, 0.0, 0.4443], ["Si", 0.1667, 0.1667, 0.4443], ["Si", 0.3333, 0.5, 0.4443], ["Si", 0.5, 0.8333, 0.4443], ["Si", 0.5, 0.3333, 0.4443], ["Si", 0.6667, 0.6667, 0.4443], ["Si", 0.8333, 0.0, 0.4443], ["Si", 0.6667, 0.1667, 0.4443], ["Si", 0.8333, 0.5, 0.4443], ["Si", 0.0, 0.8333, 0.4443], ["Si", 0.0, 0.3333, 0.4443], ["C", 1.0, 0.5, 0.4303], ["C", 0.1667, 0.8333, 0.4303], ["C", 0.0, 0.0, 0.4303], ["C", 0.1667, 0.3333, 0.4303], ["C", 0.3333, 0.6667, 0.4303], ["C", 0.3333, 0.1667, 0.4303], ["C", 0.5, 0.5, 0.4303], ["C", 0.6667, 0.8333, 0.4303], ["C", 0.5, 1.0, 0.4303], ["C", 0.6667, 0.3333, 0.4303], ["C", 0.8333, 0.6667, 0.4303], ["C", 0.8333, 0.1667, 0.4303], ["Si", 1.0, 0.5, 0.3879], ["Si", 0.1667, 0.8333, 0.3879], ["Si", 0.0, 0.0, 0.3879], ["Si", 0.1667, 0.3333, 0.3879], ["Si", 0.3333, 0.6667, 0.3879], ["Si", 0.3333, 0.1667, 0.3879], ["Si", 0.5, 0.5, 0.3879], ["Si", 0.6667, 0.8333, 0.3879], ["Si", 0.5, 1.0, 0.3879], ["Si", 0.6667, 0.3333, 0.3879], ["Si", 0.8333, 0.6667, 0.3879], ["Si", 0.8333, 0.1667, 0.3879], ["C", 0.1667, 0.6667, 0.3738], ["C", 0.3333, 0.0, 0.3738], ["C", 0.1667, 0.1667, 0.3738], ["C", 0.3333, 0.5, 0.3738], ["C", 0.5, 0.8333, 0.3738], ["C", 0.5, 0.3333, 0.3738], ["C", 0.6667, 0.6667, 0.3738], ["C", 0.8333, 0.0, 0.3738], ["C", 0.6667, 0.1667, 0.3738], ["C", 0.8333, 0.5, 0.3738], ["C", 0.0, 0.8333, 0.3738], ["C", 0.0, 0.3333, 0.3738], ["H", 0.1667, 0.6667, 0.3499], ["H", 0.3333, 0.0, 0.3499], ["H", 0.1667, 0.1667, 0.3499], ["H", 0.3333, 0.5, 0.3499], ["H", 0.5, 0.8333, 0.3499], ["H", 0.5, 0.3333, 0.3499], ["H", 0.6667, 0.6667, 0.3499], ["H", 0.8333, 0.0, 0.3499], ["H", 0.6667, 0.1667, 0.3499], ["H", 0.8333, 0.5, 0.3499], ["H", 0.0, 0.8333, 0.3499], ["H", 0.0, 0.3333, 0.3499], ["Si", 0.001, 0.4986, 0.9997], ["Si", 0.1714, 0.84, 0.9978], ["Si", 0.9938, 0.9989, 0.9985], ["Si", 0.1714, 0.3395, 0.9977], ["Si", 0.3324, 0.6662, 0.0012], ["Si", 0.3398, 0.1651, 0.0001], ["Si", 0.5024, 0.4951, 0.0017], ["Si", 0.6592, 0.8223, 0.9993], ["Si", 0.4996, 0.9951, 0.0018], ["Si", 0.6676, 0.3308, 0.0025], ["Si", 0.8344, 0.6619, 0.0001], ["Si", 0.8309, 0.1658, 0.9977], ["C", 0.1663, 0.6691, 0.013], ["C", 0.3342, 0.9987, 0.0148], ["C", 0.1675, 0.1661, 0.0107], ["C", 0.3367, 0.5007, 0.0145], ["C", 0.5, 0.8302, 0.0152], ["C", 0.5004, 0.3304, 0.0157], ["C", 0.6691, 0.6638, 0.0141], ["C", 0.8278, 0.9962, 0.0125], ["C", 0.6661, 0.1638, 0.0142], ["C", 0.8347, 0.4979, 0.0153], ["C", 0.0008, 0.8344, 0.0119], ["C", 0.001, 0.3311, 0.0129], ["Si", 0.1663, 0.6675, 0.0558], ["Si", 0.3331, 0.9995, 0.0566], ["Si", 0.1665, 0.1666, 0.0551], ["Si", 0.3338, 0.5001, 0.0564], ["Si", 0.5003, 0.8327, 0.0568], ["Si", 0.4998, 0.3326, 0.0571], ["Si", 0.6673, 0.6665, 0.0563], ["Si", 0.8318, 0.9992, 0.0555], ["Si", 0.6669, 0.1661, 0.0564], ["Si", 0.8337, 0.4996, 0.0568], ["Si", 0.0004, 0.8336, 0.0555], ["Si", 0.0001, 0.3326, 0.0554], ["C", 0.1667, 0.5, 0.0703], ["C", 0.3333, 0.8333, 0.0703], ["C", 0.1667, 1.0, 0.0703], ["C", 0.3333, 0.3333, 0.0703], ["C", 0.5, 0.6667, 0.0703], ["C", 0.5, 0.1667, 0.0703], ["C", 0.6667, 0.5, 0.0703], ["C", 0.8333, 0.8333, 0.0703], ["C", 0.6667, 1.0, 0.0703], ["C", 0.8333, 0.3333, 0.0703], ["C", 0.0, 0.6667, 0.0703], ["C", 0.0, 0.1667, 0.0703], ["Si", 0.1667, 0.5, 0.1127], ["Si", 0.3333, 0.8333, 0.1127], ["Si", 0.1667, 1.0, 0.1127], ["Si", 0.3333, 0.3333, 0.1127], ["Si", 0.5, 0.6667, 0.1127], ["Si", 0.5, 0.1667, 0.1127], ["Si", 0.6667, 0.5, 0.1127], ["Si", 0.8333, 0.8333, 0.1127], ["Si", 0.6667, 1.0, 0.1127], ["Si", 0.8333, 0.3333, 0.1127], ["Si", 0.0, 0.6667, 0.1127], ["Si", 0.0, 0.1667, 0.1127], ["C", 0.1667, 0.6667, 0.1268], ["C", 0.3333, 0.0, 0.1268], ["C", 0.1667, 0.1667, 0.1268], ["C", 0.3333, 0.5, 0.1268], ["C", 0.5, 0.8333, 0.1268], ["C", 0.5, 0.3333, 0.1268], ["C", 0.6667, 0.6667, 0.1268], ["C", 0.8333, 0.0, 0.1268], ["C", 0.6667, 0.1667, 0.1268], ["C", 0.8333, 0.5, 0.1268], ["C", 0.0, 0.8333, 0.1268], ["C", 0.0, 0.3333, 0.1268], ["Si", 0.1667, 0.6667, 0.1691], ["Si", 0.3333, 0.0, 0.1691], ["Si", 0.1667, 0.1667, 0.1691], ["Si", 0.3333, 0.5, 0.1691], ["Si", 0.5, 0.8333, 0.1691], ["Si", 0.5, 0.3333, 0.1691], ["Si", 0.6667, 0.6667, 0.1691], ["Si", 0.8333, 0.0, 0.1691], ["Si", 0.6667, 0.1667, 0.1691], ["Si", 0.8333, 0.5, 0.1691], ["Si", 0.0, 0.8333, 0.1691], ["Si", 0.0, 0.3333, 0.1691], ["C", 1.0, 0.5, 0.183], ["C", 0.1667, 0.8333, 0.183], ["C", 0.0, 0.0, 0.183], ["C", 0.1667, 0.3333, 0.183], ["C", 0.3333, 0.6667, 0.183], ["C", 0.3333, 0.1667, 0.183], ["C", 0.5, 0.5, 0.183], ["C", 0.6667, 0.8333, 0.183], ["C", 0.5, 1.0, 0.183], ["C", 0.6667, 0.3333, 0.183], ["C", 0.8333, 0.6667, 0.183], ["C", 0.8333, 0.1667, 0.183], ["Si", 1.0, 0.5, 0.2254], ["Si", 0.1667, 0.8333, 0.2254], ["Si", 0.0, 0.0, 0.2254], ["Si", 0.1667, 0.3333, 0.2254], ["Si", 0.3333, 0.6667, 0.2254], ["Si", 0.3333, 0.1667, 0.2254], ["Si", 0.5, 0.5, 0.2254], ["Si", 0.6667, 0.8333, 0.2254], ["Si", 0.5, 1.0, 0.2254], ["Si", 0.6667, 0.3333, 0.2254], ["Si", 0.8333, 0.6667, 0.2254], ["Si", 0.8333, 0.1667, 0.2254], ["C", 0.1667, 0.6667, 0.2395], ["C", 0.3333, 0.0, 0.2395], ["C", 0.1667, 0.1667, 0.2395], ["C", 0.3333, 0.5, 0.2395], ["C", 0.5, 0.8333, 0.2395], ["C", 0.5, 0.3333, 0.2395], ["C", 0.6667, 0.6667, 0.2395], ["C", 0.8333, 0.0, 0.2395], ["C", 0.6667, 0.1667, 0.2395], ["C", 0.8333, 0.5, 0.2395], ["C", 0.0, 0.8333, 0.2395], ["C", 0.0, 0.3333, 0.2395], ["H", 0.1667, 0.6667, 0.2635], ["H", 0.3333, 0.0, 0.2635], ["H", 0.1667, 0.1667, 0.2635], ["H", 0.3333, 0.5, 0.2635], ["H", 0.5, 0.8333, 0.2635], ["H", 0.5, 0.3333, 0.2635], ["H", 0.6667, 0.6667, 0.2635], ["H", 0.8333, 0.0, 0.2635], ["H", 0.6667, 0.1667, 0.2635], ["H", 0.8333, 0.5, 0.2635], ["H", 0.0, 0.8333, 0.2635], ["H", 0.0, 0.3333, 0.2635], ["O", 0.8837, 0.8716, 0.8309], ["O", 0.152, 0.5915, 0.7837], ["O", 0.7098, 0.709, 0.6957], ["O", 0.1993, 0.8832, 0.961], ["O", 0.2629, 0.8776, 0.7762], ["Be", 0.2984, 0.5202, 0.9483], ["P", 0.2691, 0.5296, 0.7179], ["P", 0.7354, 0.4302, 0.829], ["O", 0.3178, 0.1861, 0.876], ["O", 0.7677, 0.1598, 0.746], ["O", 0.8248, 0.4803, 0.9203], ["Be", 0.5631, 0.6211, 0.9444], ["Be", 0.7012, 0.0082, 0.7603], ["O", 0.6721, 0.3452, 0.9653], ["O", 0.9511, 0.4226, 0.7417], ["Be", 0.6653, 0.6813, 0.6621], ["O", 0.6681, 0.9028, 0.8239], ["Be", 0.9098, 0.7409, 0.8263], ["Be", 0.4021, 0.171, 0.902], ["Be", 0.8388, 0.641, 0.928], ["O", 0.0083, 0.7239, 0.9166], ["O", 0.0872, 0.5134, 0.8977], ["O", 0.9852, 0.4764, 0.6507], ["O", 0.9907, 0.8224, 0.6938], ["O", 0.4895, 0.2703, 0.7019], ["Be", 0.4899, 0.9677, 0.9001], ["Be", 0.1108, 0.8679, 0.9312], ["Be", 0.583, 0.6561, 0.7929], ["Be", 0.9853, 0.1612, 0.7828], ["Be", 0.696, 0.3243, 0.9173], ["O", 0.353, 0.4857, 0.6974], ["O", 0.3704, 0.1708, 0.6503], ["Be", 0.8302, 0.423, 0.6729], ["Be", 0.8442, 0.6757, 0.6866], ["O", 0.4961, 0.8448, 0.9167], ["O", 0.2138, 0.3982, 0.8698], ["Be", 0.0647, 0.4288, 0.7687], ["O", 0.1119, 0.0101, 0.9195], ["O", 0.6145, 0.7815, 0.9631], ["P", 0.3777, 0.1394, 0.7191], ["Be", 0.8926, 0.294, 0.8183], ["Be", 0.5583, 0.4681, 0.9026], ["O", 0.3052, 0.6294, 0.651], ["O", 0.048, 0.7371, 0.8157], ["O", 0.4658, 0.6945, 0.781], ["O", 0.4184, 0.5706, 0.9234], ["O", 0.7402, 0.7501, 0.7832], ["O", 0.4914, 0.4594, 0.8726], ["Be", 0.0192, 0.8138, 0.7263], ["O", 0.6885, 0.8343, 0.6477], ["Be", 0.2848, 0.3107, 0.7548], ["O", 0.3313, 0.6713, 0.875], ["Be", 0.8184, 0.867, 0.7584], ["Be", 0.1571, 0.7246, 0.7643], ["Be", 0.049, 0.8991, 0.6653], ["O", 0.447, 0.1272, 0.7494], ["O", 0.5053, 0.5339, 0.6488], ["Be", 0.2202, 0.1608, 0.8045], ["O", 0.5135, 0.4775, 0.9649], ["O", 0.8322, 0.1393, 0.6494], ["Be", 0.7465, 0.8454, 0.8468], ["O", 0.4023, 0.0345, 0.9139], ["Be", 0.1846, 0.8818, 0.8059], ["Be", 0.3354, 0.9969, 0.6638], ["Be", 0.3729, 0.0162, 0.9497], ["O", 0.1744, 0.8846, 0.6492], ["O", 0.5516, 0.9699, 0.7774], ["Be", 0.4212, 0.9857, 0.7682], ["Be", 0.8464, 0.1833, 0.929], ["Be", 0.8006, 0.1409, 0.6835], ["O", 0.8333, 0.6367, 0.9639], ["P", 0.9761, 0.0167, 0.9271], ["O", 0.9608, 0.9881, 0.9618], ["O", 0.4684, 0.9904, 0.6509], ["O", 0.196, 0.3746, 0.9624], ["Be", 0.5149, 0.2755, 0.6673], ["Be", 0.7605, 0.2475, 0.8709], ["Be", 0.3326, 0.3419, 0.8649], ["Be", 0.8313, 0.9816, 0.6605], ["O", 0.8155, 0.1664, 0.962], ["O", 0.3166, 0.0021, 0.7008], ["Be", 0.4096, 0.8093, 0.8534], ["Be", 0.4644, 0.3968, 0.8068], ["O", 0.6775, 0.6177, 0.9179], ["Be", 0.9971, 0.5722, 0.9149], ["Be", 0.8004, 0.8922, 0.8037], ["P", 0.7941, 0.3014, 0.7337], ["Be", 0.5047, 0.7491, 0.7481], ["O", 0.6509, 0.7367, 0.869], ["O", 0.8459, 0.8904, 0.9117], ["O", 0.2274, 0.0313, 0.8184], ["O", 0.1825, 0.3711, 0.6508], ["Be", 0.4257, 0.6928, 0.9045], ["Be", 0.1089, 0.0603, 0.7495], ["Be", 0.9958, 0.5667, 0.7178], ["Be", 0.2984, 0.1414, 0.8444], ["O", 0.7809, 0.587, 0.836], ["Be", 0.8316, 0.4805, 0.9566], ["O", 0.5257, 0.9643, 0.8645], ["Be", 0.5174, 0.3285, 0.9531], ["O", 0.1387, 0.522, 0.7004], ["O", 0.3624, 0.6841, 0.7297], ["Be", 0.1384, 0.4992, 0.6635], ["O", 0.7992, 0.1797, 0.8433], ["O", 0.8473, 0.0152, 0.7787], ["O", 0.8057, 0.6628, 0.6493], ["O", 0.1379, 0.1706, 0.776], ["O", 0.6708, 0.3453, 0.6521], ["O", 0.8708, 0.5438, 0.6962], ["O", 0.251, 0.1667, 0.7301], ["O", 0.3373, 0.6712, 0.9642], ["Be", 0.4877, 0.8269, 0.9517], ["Be", 0.7221, 0.7554, 0.8995], ["Be", 0.5673, 0.5856, 0.852], ["O", 0.9703, 0.1514, 0.9185], ["O", 0.4818, 0.9688, 0.9653], ["O", 0.9918, 0.2997, 0.7924], ["P", 0.1803, 0.5196, 0.8711], ["O", 0.5376, 0.3206, 0.9165], ["O", 0.9822, 0.4989, 0.9637], ["O", 0.1149, 0.5338, 0.8417], ["O", 0.2122, 0.4182, 0.7453], ["O", 0.7481, 0.2173, 0.905], ["Be", 0.0499, 0.5885, 0.8163], ["O", 0.0635, 0.7043, 0.7376], ["Be", 0.5233, 0.8524, 0.8022], ["O", 0.6072, 0.357, 0.8065], ["Be", 0.3143, 0.6613, 0.7968], ["O", 0.9815, 0.9107, 0.7468], ["Be", 0.6635, 0.024, 0.8442], ["O", 0.6943, 0.3522, 0.7458], ["O", 0.6668, 0.8587, 0.7397], ["Be", 0.5571, 0.3176, 0.7654], ["O", 0.7931, 0.2763, 0.6981], ["O", 0.3859, 0.1712, 0.9641], ["O", 0.7014, 0.3455, 0.8583], ["O", 0.4379, 0.3645, 0.7699], ["Be", 0.352, 0.5042, 0.6623], ["O", 0.9814, 0.9852, 0.6494], ["O", 0.872, 0.4332, 0.8143], ["O", 0.5247, 0.5544, 0.8188], ["O", 0.3757, 0.7806, 0.8206], ["O", 0.3212, 0.2842, 0.8259], ["Be", 0.7241, 0.8522, 0.7074], ["O", 0.8038, 0.0059, 0.6938]]}, "definitions": "The barrier for holes is the channel's valence edge less the insulator's, and that for electrons is the insulator's conduction edge less the channel's. By our own rule, the glass's valence edge passes over one filled level for every 20 anions, which in oxides usually puts it 0.2 to 0.7 eV under the highest, and with nitrogen can put it further. Its conduction edge passes over up to as many empty levels that are spread over fewer than ten atoms.", "run_times": ["r²SCAN and HSE06 on the channel's crystal (8 atoms): 8 s on 16 vCPUs (Intel Xeon).", "melt, quench and vibrations of the glass with PET-MAD, 6 runs (139 atoms): 3,218 to 3,987 s each on 4 vCPUs (AMD EPYC).", "r²SCAN relaxation of the glass in the DFT code, 6 runs (139 atoms): 128 to 317 s each on 16 vCPUs (Intel Xeon).", "levels of the glass in the DFT code, once with HSE06 and twice with dielectric-dependent PBE0, 6 runs (139 atoms): 158 to 400 s each on 16 vCPUs (AMD EPYC, Intel Xeon).", "melt and quench of the insulator on the channel with PET-MAD, 10 runs (313 atoms): 1,181 to 5,265 s each on 16 vCPUs (AMD EPYC, Intel Xeon).", "r²SCAN relaxation of the stack in the DFT code, 10 runs (409 atoms): 209 to 501 s each on 16 vCPUs (Intel Xeon)."]}